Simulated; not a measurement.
{"formula": "Al4GeO8", "space_group": "C2/m", "property": "Raman spectrum", "method": {"name": "harmonic modes at Γ, from force constants, Born charges and Raman tensors by perturbation theory in r²SCAN, with Placzek's formula for a powder's areas at 532 nm and 300 K, off resonance", "program": "The DFT code, with our own scripts for the modes, their symmetries and their areas", "known_error": "In our tests on 40 insulators, half of 110 measured Raman lines were met within 1.4%, and nine in ten within 7%; the line of largest area was the one that is measured strongest in 8 of 10 crystals (whose spectra we took from memory), and no efficiency was set against a measured one."}, "notes": ["Strongest means of largest area. Widths aren't calculated, and a narrow line may stand taller.", "Only a few kinds of bond are examined in naming a mode's motion, so it may also stretch others.", "The remaining notes are on the crystal's structure and ground state.", "The gap in r²SCAN is typically 20 to 30% too narrow, by our tests."], "caution": "Some of these results are doubtful; see the notes after them.", "structure": {"cell": {"a": 11.731, "b": 2.911, "c": 9.144, "beta": 124.61}, "sites": [["Al", "4i", 0.2396, 0, 0.6357], ["Al", "4i", 0.4622, 0, 0.2856], ["Ge", "2a", 0, 0, 0], ["O", "4i", 0.1072, 0, 0.69], ["O", "4i", 0.1651, 0, 0.2205], ["O", "4i", 0.3557, 0, 0.5403], ["O", "4i", 0.4386, 0, 0.0773]], "relaxed_in": "r²SCAN", "starting_structure": "a calculated one, made by putting other elements into a structure from the Materials Project or the Crystallography Open Database and relaxing it with the learned potential PET-OMat"}, "values": {"lines_allowed_by_symmetry": 18, "strongest_line_cm-1": 910, "strongest_line_percent_of_area": 23, "strongest_line_efficiency_1e-9_per_cm_per_sr": 13, "total_efficiency_1e-9_per_cm_per_sr": 56, "lines": [{"frequency_cm-1": 184, "symmetry": "Bg", "area_percent_of_strongest": "<1", "kinetic_energy_and_motion": "Al 63%, O 37%"}, {"frequency_cm-1": 205, "symmetry": "Ag", "area_percent_of_strongest": 35, "kinetic_energy_and_motion": "O 84%, Al 16%"}, {"frequency_cm-1": 263, "symmetry": "Ag", "area_percent_of_strongest": 8, "kinetic_energy_and_motion": "Al 74%, O 26%"}, {"frequency_cm-1": 276, "symmetry": "Bg", "area_percent_of_strongest": "<1", "kinetic_energy_and_motion": "Al 74%, O 26%"}, {"frequency_cm-1": 321, "symmetry": "Ag", "area_percent_of_strongest": 31, "kinetic_energy_and_motion": "O 85%"}, {"frequency_cm-1": 338, "symmetry": "Ag", "area_percent_of_strongest": 32, "kinetic_energy_and_motion": "Al 53%, O 47%"}, {"frequency_cm-1": 409, "symmetry": "Bg", "area_percent_of_strongest": 5, "kinetic_energy_and_motion": "O 100%"}, {"frequency_cm-1": 416, "symmetry": "Ag", "area_percent_of_strongest": 3, "kinetic_energy_and_motion": "Al 51%, O 49%"}, {"frequency_cm-1": 423, "symmetry": "Bg", "area_percent_of_strongest": 3, "kinetic_energy_and_motion": "O 97%; stretches Ge–O"}, {"frequency_cm-1": 459, "symmetry": "Ag", "area_percent_of_strongest": 74, "kinetic_energy_and_motion": "O 60%, Al 40%"}, {"frequency_cm-1": 543, "symmetry": "Ag", "area_percent_of_strongest": 20, "kinetic_energy_and_motion": "O 69%, Al 31%"}, {"frequency_cm-1": 581, "symmetry": "Ag", "area_percent_of_strongest": 60, "kinetic_energy_and_motion": "O 56%, Al 44%"}, {"frequency_cm-1": 604, "symmetry": "Bg", "area_percent_of_strongest": "<1", "kinetic_energy_and_motion": "O 74%, Al 26%; stretches Al–O"}, {"frequency_cm-1": 677, "symmetry": "Ag", "area_percent_of_strongest": 5, "kinetic_energy_and_motion": "O 82%, Al 18%; stretches Al–O"}, {"frequency_cm-1": 743, "symmetry": "Ag", "area_percent_of_strongest": 12, "kinetic_energy_and_motion": "O 81%, Al 19%; stretches Al–O"}, {"frequency_cm-1": 815, "symmetry": "Ag", "area_percent_of_strongest": 30, "kinetic_energy_and_motion": "O 84%, Al 16%; stretches Al–O"}, {"frequency_cm-1": 818, "symmetry": "Bg", "area_percent_of_strongest": 17, "kinetic_energy_and_motion": "O 67%, Al 33%; stretches Al–O"}, {"frequency_cm-1": 910, "symmetry": "Ag", "area_percent_of_strongest": 100, "kinetic_energy_and_motion": "O 76%, Al 24%; stretches Al–O"}], "optical_modes_by_where_symmetry_allows_them": {"Raman": "12Ag + 6Bg", "infrared": "6Au + 12Bu"}, "mean_electronic_permittivity": 3.03}, "ground_state": {"method": "r²SCAN", "program": "dft", "energy_above_hull_meV_per_atom": 16, "magnetic_order": "none"}, "notes_on_the_results": {"notes": ["The line at 459 cm⁻¹ is 74% as strong as the strongest, so the calculation's error could make them change places.", "In the vibration at 910 cm⁻¹, with the largest move of an atom taken as 0.1 Å, the first-order changes of length include −0.06 to +0.15 Å for Al–O (1.74 to 1.99 Å long, and changing most at 1.76) and −0.10 to −0.06 Å for Ge–O (1.84 to 1.93 Å long, and changing most at 1.84).", "For the three strongest lines, the sites with at least 15% of the kinetic energy are: O4 (34%), O2 (34%) and Al2 (19%) in the Ag line at 910 cm⁻¹; O4 (36%) and Al1 (28%) in the Ag line at 459 cm⁻¹; Al1 (29%), O4 (18%), O1 (16%), O2 (16%) and Al2 (15%) in the Ag line at 581 cm⁻¹. An element's sites are numbered in the structure's order.", "A separate calculation of its harmonic spectrum, by frozen waves, found no imaginary mode at its own wavevectors."]}, "run_times": {"this_property": ["r²SCAN DFPT Γ-point phonons, permittivity and Born charges with their ground state (13 atoms, 80 k-points, further k-points of its own for the field's response): 13 s on 16 vCPUs (AMD EPYC).", "r²SCAN DFPT Raman tensors and χ⁽²⁾ with their ground state (13 atoms, 72 k-points, 192-point k-mesh for the density and further k-points of its own for the field's response): 37 s on 16 vCPUs (Intel Xeon).", "Together these used 13 vCPU-minutes."]}}